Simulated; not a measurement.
{"formula": "CoGa", "space_group": "C2/m", "property": "magnetic moments under pressure", "method": {"name": "r²SCAN, from cells of slightly less and more volume with the shape and atoms relaxed, at 0 K", "program": "dft", "known_error": "In our tests of r²SCAN on three strongly magnetic metals, the net moment's fall with pressure was within 12% of the measured one in two of them, but three times too small in YFe₂, and in 29 crystals whose d ln m/d ln V was 1 or more, another meta-GGA found no magnetic order in half, and typically differed by a factor of two in the rest."}, "notes": ["The remaining notes are on the crystal's structure and ground state.", "r²SCAN puts the magnetic metals Cr, Fe and Co too low in energy beside many of their compounds, so one that has been made can seem unstable, most of all where that element is among its competing phases.", "r²SCAN can give a metal moments that are too large, or that the real one lacks, and can choose the wrong order."], "structure": {"cell": {"a": 16.642, "b": 2.931, "c": 3.994, "beta": 100.94}, "sites": [["Co", "4i", 0.0594, 0, 0.2909], ["Co", "4i", 0.1887, 0, 0.8875], ["Ga", "4i", 0.3195, 0, 0.6171], ["Ga", "4i", 0.4374, 0, 0.206]], "relaxed_in": "r²SCAN", "starting_structure": "a calculated one from the Alexandria database"}, "values": {"log_moment_slope_with_log_volume": 2.51, "hydrostatic_bulk_modulus_GPa": 155}, "ground_state": {"method": "r²SCAN", "program": "dft", "energy_above_hull_meV_per_atom": 53, "magnetic_order": "antiferromagnetic"}, "notes_on_the_results": {"notes": ["With 2% less and more volume (steps of 0.02 in ln V), and the shape and atoms relaxed, in the same magnetic order, the pressure changes by +3.28 and −2.92 GPa, which is a bulk modulus of 155 GPa. Each 1% of volume changes a by 0.36%, b by 0.44% and c by 0.25%, and the angles too.", "The integral of the spin density's size, which is 0.58 μB per atom, changes by −5.02% when squeezed and by +5.03% when stretched, so d ln m/d ln V is 2.51.", "The remaining notes are on the crystal's structure and ground state.", "The crystal lies 53 meV per atom above another structure of this formula, a measured one (COD 1540151) in space group Pm-3m."]}, "run_times": {"this_property": ["r²SCAN relaxation in a fixed cell, 9 runs (16 atoms, 560 k-points, spin-polarised): from 33 s (2 steps) to 84 s (4 steps) on 16 vCPUs (AMD EPYC), summing to 8.5 min."]}}